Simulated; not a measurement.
{"reaction": "Pd(iPr-amd)2 → Pd(iPr-amd) + iPr-amd", "what": "Loss of iPr-amd from bis(N,N'-diisopropylacetamidinato)palladium as a radical, in the gas", "ligands": {"iPr-amd": "N,N'-diisopropylacetamidinato"}, "about": "Each species is calculated as one uncharged molecule in vacuum, in its lowest form found, whatever its form in a real solid, liquid or vapour. Molecules are chosen to fill series, and some have never been made.", "series": ["Loss of iPr-amd from M(iPr-amd)2 as a radical, in the gas", "Loss of X from PdX2 as a radical, in the gas"], "method": {"program": "The DFT code, in Gaussian basis sets, with all electrons and scalar relativity (X2C).", "structures": "Shapes, conformers and spins were searched with the learned potential OrbMol-v2. The lowest few of each spin were then relaxed in PBE0-D3(BJ), which also gave the harmonic vibrations. That used x2c-TZVPPall on C and H, and the energies' basis on other atoms.", "energies": "Single points on those structures, each with a search for lower electronic states, in x2c-TZVPPall (quadruple zeta from K on) with added diffuse functions, and with no counterpoise correction. Open shells are unrestricted, and so is a singlet where that lowers it. Each species has the spin that is lowest in ωB97M-V, which is the main method. ωB97M(2) is a double hybrid. Its second-order term can fail badly for a partly filled d shell, above all in the first row.", "thermal_terms": "An ideal gas at 1 bar, of rigid rotors with PBE0-D3(BJ)'s unscaled harmonic vibrations. The entropy of modes under about 100 cm⁻¹ is damped by Grimme's formula. Only one conformer counts, so entropies and free energies of floppy molecules are rough. All the methods share these terms, and the spin–orbit shift.", "charges_and_bond_orders": "Intrinsic charges and spin populations come from the DFT code's own form of intrinsic atomic orbitals, and bond orders are Wiberg–Mayer indices in similar orbitals.", "spin_orbit_coupling": "Its shift is that of self-consistent two-component PBE0, in a triple-zeta basis with spin–orbit core potentials on heavy atoms. A light degenerate radical has its first-order lowering instead, and a free F, Cl or Br atom has its hydride's shift plus that lowering (an atom's from the DFT code's built-in PBE atom)."}, "check_against_measurements": "This reaction counts as unchecked, as the check had too few cases like it. On 30 measured transition metals' bond enthalpies (nearly all to F, Cl or methyl, and none of them to Zr or Hf), ωB97M-V is off by a mean of 18 kJ/mol (4.8%), and passes the marks that were set beforehand.", "check_of_the_search": "Of 139 random reactions that were searched again, with 2.5 times the effort and other random starts, 0 of 263 species and 2 of 32 saddles came out over 4 kJ/mol lower. The largest fall in a barrier was 41 kJ/mol (13%). The reaction enthalpies moved by a mean of 0.1 kJ/mol (0.04%). That leaves out 1 whose repeat hadn't ended.", "products_less_reactants": {"enthalpy_at_298_K_kJ_per_mol": {"ωB97M-V": 305.3, "PBE0-D3(BJ)": 310.4, "r²SCAN-D4": 317.3, "ωB97M(2)": 340.4}, "agreement": "The 4 values agree on its sign. They span 35 kJ/mol, or 11% of ωB97M-V's.", "its_parts_kJ_per_mol": {"ωB97M-V electronic energy": 319.5, "spin–orbit shift": -0.2, "PBE0-D3(BJ) zero-point energy": -15.0, "heating to 298 K": 1.0}, "PBE0-D3(BJ)_entropy_at_298_K_J_per_mol_K": 243, "ωB97M-V_Gibbs_energy_at_1_bar_kJ_per_mol": {"298 K": 233, "500 K": 183, "700 K": 133}, "D3(BJ)_dispersion's_part_of_PBE0's_value_kJ_per_mol": 35.1}, "the_broken_bond_in_PBE0-D3(BJ)": {"ligand": "iPr-amd", "binds": "by 2 of its 2 possible donor atoms", "distances_Å": {"Pd–N": [2.04, 2.042]}, "sum_of_those_bonds'_orders": 0.87, "ligand's_intrinsic_charge_e": -0.33, "ligand's_Bader_charge_e": -0.37, "electronic_energy_to_part_the_unrelaxed_fragments_kJ_per_mol": 404, "their_relaxation_afterwards_kJ_per_mol": {"the rest": -26, "the ligand": -54}}, "ceilings_on_the_rate": {"method": "A rough ceiling, as no path was searched: the equilibrium constant, times the rate at which the two products would rejoin if every collision of hard spheres 5 Å across did so, and at most kT/h. A barrier to rejoining, a change of spin or the need to line up makes the real rate lower, perhaps by powers of ten. It's the forward rate alone, in the high-pressure limit, so a small molecule at a reactor's pressure can be far slower, and a surface far faster. The rates aren't checked against measurements, and an error of 10 kJ/mol changes one 8-fold at 300 °C. The methods share their entropies, whose error can be tenfold too, and isn't in the spread.", "200 °C": {"log10_of_the_rate_per_s": {"ωB97M-V": -11.3, "PBE0-D3(BJ)": -11.8, "r²SCAN-D4": -12.6, "ωB97M(2)": -15.2}, "spread_across_methods_in_powers_of_ten": 3.9, "in_ωB97M-V": {"set_by": "the products' parting", "ΔH_kJ_per_mol": 304, "log10_of_the_prefactor_of_exp(−ΔH/RT)_per_s": 22.2}}, "300 °C": {"log10_of_the_rate_per_s": {"ωB97M-V": -5.4, "PBE0-D3(BJ)": -5.9, "r²SCAN-D4": -6.5, "ωB97M(2)": -8.6}, "spread_across_methods_in_powers_of_ten": 3.2, "in_ωB97M-V": {"set_by": "the products' parting", "ΔH_kJ_per_mol": 303, "log10_of_the_prefactor_of_exp(−ΔH/RT)_per_s": 22.2}}, "400 °C": {"log10_of_the_rate_per_s": {"ωB97M-V": -1.3, "PBE0-D3(BJ)": -1.7, "r²SCAN-D4": -2.2, "ωB97M(2)": -4.0}, "spread_across_methods_in_powers_of_ten": 2.7, "in_ωB97M-V": {"set_by": "the products' parting", "ΔH_kJ_per_mol": 302, "log10_of_the_prefactor_of_exp(−ΔH/RT)_per_s": 22.1}}}, "species": [{"species": "Pd(iPr-amd)2", "name": "bis(N,N'-diisopropylacetamidinato)palladium", "formula": "C16H34N4Pd", "spin": "singlet", "spins_tried": ["singlet", "triplet"], "starts_relaxed": {"by the learned potential": 54, "by DFT, until clearly higher": 3}, "in_PBE0-D3(BJ)": {"bonds_to_the_centre": [{"ligand": "iPr-amd", "count": 2, "binds": "by 2 of its 2 possible donor atoms", "distances_Å": {"Pd–N": [2.04, 2.042]}, "sum_of_those_bonds'_orders": 0.87, "ligand's_intrinsic_charge_e": -0.33}], "angles_degrees": {"N–Pd–N": [64, 116, 180]}, "centre's_charge_e": {"intrinsic": 0.66, "Bader": 0.73}, "dipole_moment_D": 0.0, "highest_filled_level_eV": -5.11, "orbital_gap_eV": 4.72, "zero_point_energy_kJ_per_mol": 1285.6, "entropy_at_298_K_J_per_mol_K": 737, "strongest_harmonic_infrared_bands_[cm⁻¹,km/mol]": [[1258, 190], [1573, 203], [1589, 778], [3124, 167], [3131, 224]], "atoms_Å": "Pd 0.000 0.000 0.000; C 2.441 -2.458 -2.049; C 2.668 -1.640 -0.782; C 3.833 -2.159 0.055; N 1.468 -1.419 -0.008; C 0.665 -2.326 0.525; C 0.893 -3.805 0.593; N -0.421 -1.733 0.989; C -1.615 -2.416 1.413; C -2.124 -1.808 2.711; C -2.675 -2.377 0.319; H 2.197 -3.498 -1.827; H 3.336 -2.453 -2.675; H 1.617 -2.033 -2.626; H 2.965 -0.641 -1.110; H 3.690 -3.189 0.385; H 4.756 -2.127 -0.528; H 3.963 -1.537 0.942; H 0.732 -4.165 1.610; H 0.188 -4.325 -0.059; H 1.899 -4.072 0.290; H -1.374 -3.468 1.610; H -1.374 -1.903 3.497; H -2.328 -0.744 2.576; H -3.042 -2.297 3.042; H -3.598 -2.861 0.645; H -2.319 -2.879 -0.583; H -2.899 -1.342 0.050; C 2.124 1.809 -2.711; C 1.615 2.416 -1.412; C 2.676 2.376 -0.318; N 0.422 1.733 -0.989; C -0.665 2.326 -0.524; C -0.892 3.805 -0.592; N -1.468 1.420 0.008; C -2.668 1.640 0.782; C -2.441 2.457 2.049; C -3.833 2.160 -0.056; H 3.043 2.297 -3.042; H 2.328 0.745 -2.577; H 1.374 1.904 -3.497; H 1.375 3.468 -1.609; H 2.320 2.878 0.584; H 3.599 2.860 -0.644; H 2.900 1.341 -0.050; H -1.898 4.072 -0.289; H -0.187 4.325 0.060; H -0.730 4.166 -1.609; H -2.966 0.641 1.109; H -1.618 2.031 2.626; H -2.196 3.497 1.828; H -3.337 2.452 2.675; H -3.690 3.190 -0.385; H -3.963 1.539 -0.943; H -4.756 2.128 0.527"}}, {"species": "Pd(iPr-amd)", "name": "(N,N'-diisopropylacetamidinato)palladium", "formula": "C8H17N2Pd", "spin": "doublet", "⟨S²⟩_in_ωB97M-V": 0.753, "spins_tried": ["doublet", "quartet"], "starts_relaxed": {"by the learned potential": 38, "by DFT, until clearly higher": 3}, "in_PBE0-D3(BJ)": {"bonds_to_the_centre": [{"ligand": "iPr-amd", "count": 1, "binds": "by 2 of its 2 possible donor atoms", "distances_Å": {"Pd–N": [2.116, 2.12]}, "sum_of_those_bonds'_orders": 0.96, "ligand's_intrinsic_charge_e": -0.39}], "angles_degrees": {"N–Pd–N": [63]}, "centre's_charge_e": {"intrinsic": 0.39, "Bader": 0.4}, "centre's_intrinsic_spin_population": 0.68, "dipole_moment_D": 0.82, "highest_filled_level_eV": -5.2, "orbital_gap_eV": 3.53, "zero_point_energy_kJ_per_mol": 637.8, "entropy_at_298_K_J_per_mol_K": 513, "strongest_harmonic_infrared_bands_[cm⁻¹,km/mol]": [[1350, 87], [1462, 97], [1568, 553], [3040, 99], [3118, 118]], "atoms_Å": "Pd 0.000 0.000 0.000; C -1.550 -1.662 2.965; C -2.427 -0.706 2.176; C -3.414 -1.468 1.300; N -1.588 0.163 1.396; C -1.938 1.343 0.915; C -3.199 2.066 1.282; N -1.049 1.836 0.069; C -1.280 2.973 -0.782; C -1.913 2.551 -2.103; C 0.034 3.699 -1.018; H -0.961 -2.278 2.280; H -2.151 -2.325 3.590; H -0.856 -1.111 3.602; H -2.999 -0.111 2.903; H -4.028 -2.151 1.891; H -4.076 -0.783 0.767; H -2.868 -2.053 0.554; H -3.877 2.107 0.427; H -3.717 1.579 2.104; H -2.975 3.093 1.573; H -1.965 3.671 -0.282; H -2.078 3.410 -2.758; H -1.256 1.845 -2.618; H -2.871 2.053 -1.939; H 0.746 3.028 -1.506; H -0.107 4.573 -1.658; H 0.471 4.021 -0.072"}}, {"species": "iPr-amd", "name": "the neutral radical of the N,N'-diisopropylacetamidinato ligand", "formula": "C8H17N2", "smiles": "CC([N]C(C)C)=NC(C)C", "spin": "doublet", "⟨S²⟩_in_ωB97M-V": 0.785}], "run_times": ["search over shapes, conformers and spins, with the learned potential OrbMol-v2, 3 runs (27 to 55 atoms): 97 to 1,573 s each on 4 vCPUs (AMD EPYC).", "PBE0-D3(BJ) relaxations and vibrations, in the DFT code (55 atoms): 1,528 s on 32 vCPUs (AMD EPYC).", "single points in four functionals, with PBE0's charges and bond orders, in the DFT code (55 atoms): 826 s on 32 vCPUs (AMD EPYC).", "PBE0-D3(BJ) relaxations and vibrations, in the DFT code (28 atoms): 789 s on 16 vCPUs (AMD EPYC).", "single points in four functionals, with PBE0's charges and bond orders, in the DFT code (28 atoms): 420 s on 16 vCPUs (AMD EPYC).", "PBE0-D3(BJ) relaxations and vibrations, in the DFT code (27 atoms): 157 s on 8 vCPUs (AMD EPYC).", "single points in four functionals, with PBE0's charges and bond orders, in the DFT code (27 atoms): 99 s on 8 vCPUs (AMD EPYC).", "PBE0 single points without and with spin–orbit coupling, in the DFT code (55 atoms): 158 s on 16 vCPUs (AMD EPYC).", "PBE0 single points without and with spin–orbit coupling, in the DFT code, 2 runs (27 to 28 atoms): 185 to 763 s each on 8 vCPUs (AMD EPYC, Intel Xeon).", "PBE0-D3(BJ) single points of the two unrelaxed fragments, in the DFT code (28 atoms): 35 s on 16 vCPUs (AMD EPYC)."]}